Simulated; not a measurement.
{"formula": "La3Co2O9", "space_group": "Cc", "property": "effective masses", "method": {"name": "r²SCAN+U without spin–orbit coupling or phonons, as the bare bands' conductivity masses, averaged over each edge's carriers at 300 K", "program": "The DFT code and BoltzTraP2 26.3.1"}, "notes": ["A carrier's mass is the harmonic mean over directions.", "The distance to the next band is the least at one k-point, among the states within 0.1 eV of the edge.", "The moments are held in their order, which a real crystal may have lost at 300 K. Another order, even of nearly the same energy, can halve or double a heavy mass.", "Values are capped at 50 mₑ. A heavier mass is only rough, and the interpolation's noise can make it far too light.", "These masses can depend strongly on the U, and with the same U two codes differed by a quarter in one of our tests. Real carriers in such a crystal may hop as small polarons, which are left out.", "The remaining notes are on the crystal's structure and ground state.", "In our tests on oxides, the gap in r²SCAN with a U missed measured ones by 0.5 eV on average, and was about as often too wide as too narrow.", "r²SCAN+U can choose the wrong magnetic order, or give one to a crystal that really has none.", "With a U, an order of the d orbitals can distort a crystal far more than it really does."], "caution": "Some of these results are doubtful; see the notes after them.", "structure": {"cell": {"a": 10.362, "b": 9.241, "c": 6.837, "beta": 98.22}, "sites": [["La", "4a", 0, 0.076, 0], ["La", "4a", 0.1566, 0.4135, 0.8117], ["La", "4a", 0.3346, 0.0865, 0.6613], ["Co", "4a", 0.2332, 0.2516, 0.2544], ["Co", "4a", 0.4219, 0.2517, 0.0612], ["O", "4a", 0.0727, 0.164, 0.6724], ["O", "4a", 0.0833, 0.3304, 0.1374], ["O", "4a", 0.1695, 0.0786, 0.3167], ["O", "4a", 0.2481, 0.3336, 0.4814], ["O", "4a", 0.2512, 0.1711, 0.0005], ["O", "4a", 0.3246, 0.4099, 0.1531], ["O", "4a", 0.3993, 0.3367, 0.8201], ["O", "4a", 0.4049, 0.1716, 0.3165], ["O", "4a", 0.488, 0.0776, 0.9944]], "relaxed_in": "r²SCAN+U (U = 2.3 eV on Co)", "starting_structure": "a calculated one from the Alexandria database"}, "values": {"electron_mass_mₑ": "over 50", "electron_masses_by_direction_mₑ": {"at 3° from c": 43, "along b": "over 50", "at 3° from the normal to the bc plane": "over 50"}, "electron_density_of_states_mass_mₑ": 22, "effective_density_of_conduction_states_at_300_K_per_cm3": 2.6e+21, "distance_to_the_next_conduction_band_of_its_spin_eV": 0.0, "hole_mass_mₑ": 23, "hole_masses_by_direction_mₑ": {"at 12° from c": 14, "at 12° from the normal to the bc plane": 29, "along b": 38}, "hole_density_of_states_mass_mₑ": 11, "effective_density_of_valence_states_at_300_K_per_cm3": 9.1e+20, "distance_to_the_next_valence_band_of_its_spin_eV": 0.0}, "ground_state": {"method": "r²SCAN+U", "program": "dft", "energy_above_hull_meV_per_atom": 96, "magnetic_order": "antiferromagnetic"}, "notes_on_the_results": {"notes": ["Electrons: 42.6 mₑ at 3° from c, 79 along b and 130 at 3° from the normal to the bc plane, with a harmonic mean of 69. Their density-of-states mass, with all bands and valleys, is 22.2 mₑ. At the edge's own wavevector, the next band of its spin lies 0.04 eV higher. Among the states within 0.1 eV of the edge, that vertical distance falls to zero.", "The gap of these bands, 0.81 eV, is well under HSE06's, 1.90, but HSE06 can overstate the gaps of such compounds, so either may be the nearer.", "The magnetic cell is twice as large as the crystal's primitive cell. That folds the bands, so the next band can be the same one, brought from another wavevector.", "The remaining notes are on the crystal's structure and ground state.", "The crystal's relaxation began in space group R-3c with 28 atoms in the primitive cell, and didn't keep that symmetry."], "on_the_method": {"known_error": "We have no test on magnets or on bands as narrow as its electrons' and holes', whose masses depend strongly on the functional and the U, and whose real carriers often hop as small polarons."}}, "run_times": {"this_property": ["r²SCAN+U single point with band energies, 7 runs (56 atoms, 60 k-points, spin-polarised): from 1.9 min (bands at 1 k-point) to 10 min (bands at 160 k-points) on 16 vCPUs, summing to 46 min.", "BoltzTraP2, band interpolation and Boltzmann transport (56 atoms, 32 bands, 107 irreducible k-points): 4 s on 4 vCPUs (AMD EPYC).", "Together these used 12 vCPU-hours."]}}